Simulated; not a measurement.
{"formula": "Tl3ScPu2Te6", "space_group": "C2/m", "property": "orbital make-up of the electronic states", "method": {"name": "r²SCAN+rVV10, with Löwdin's projections of the states", "program": "our DFT code", "known_error": "In our tests on 61 crystals, our DFT code and VASP agreed within 0.05 eV on a centre and 1 point on a share nine times in ten, but another choice of orbitals often changes a share by 10 to 60% of itself, and typically moves a centre by 0.1 eV, or by 0.3 for an early metal's d and 0.7 for a metal's p."}, "notes": ["Our DFT code projects the states on free atoms' orbitals, made orthogonal by Löwdin's method, and our own script averages over energy, so counts and shares are approximate.", "A shell's centre is the mean energy of the middle 80% of its filled states, over all its element's atoms, and its marks are the means around their 10% and 90% points. Its count includes its share of the bonds, so a formally empty shell has one too.", "Energies are from the valence-band top, and states are counted down to −12 eV, or −17 for Tl 6s, Tl 6p, Sc 3d, Pu 6d, Te 5s and Te 5p. A shell may have gaps between its marks, so its centre is a mean and needn't be a level. Weight in a distant band can pull a mark far out, and the centre too.", "In reality the 5f states of Pu are much changed by spin–orbit coupling and by correlation, which are left out, so their figures are only a rough guide.", "The shares of the highest filled and the lowest empty state are means over any states that are degenerate with them. Those within 0.3 eV can differ, since a flatter band nearby can outweigh that state.", "The rest of the states lies in shells that aren't named, such as most elements' outer s, or in no orbital, as between the atoms. Most metals' empty p shells aren't projected on, so their neighbours' counts and shares take in part of that weight.", "The d shells of Sc and Pu are wide enough to take in part of the neighbours' states, so their weight in the filled states can be too high.", "These states are calculated without spin–orbit coupling, which would split Te 5p and Tl 6p, and could mix or swap the make-up of the band edges.", "The remaining notes are on the crystal's structure and ground state.", "A partly filled 5f shell has several states in r²SCAN, and a calculation can end in one that is up to 0.1 eV per atom above the lowest, with another gap and another ranking of the magnetic orders.", "The ground state's band edges weren't searched for again with spin–orbit coupling, so its gap with that may be too wide. The ground state's two gaps alone don't show whether spin–orbit coupling has inverted the bands.", "r²SCAN+rVV10 can choose the wrong magnetic order, or give one to a crystal that really has none."], "caution": "The crystal's structure or ground state is in some doubt; see the notes after the results.", "structure": {"cell": {"a": 7.645, "b": 13.374, "c": 8.401, "beta": 108.02}, "sites": [["Tl", "2a", 0, 0, 0], ["Tl", "4g", 0, 0.3268, 0], ["Sc", "2d", 0, 0.5, 0.5], ["Pu", "4h", 0, 0.1654, 0.5], ["Te", "4i", 0.2557, 0, 0.7179], ["Te", "8j", 0.2286, 0.3417, 0.7117]], "relaxed_in": "r²SCAN+rVV10", "starting_structure": "a calculated one from the Alexandria database"}, "values": {"filled_shells": {"Tl 6s": {"electrons_per_atom": 1.9, "centre_eV": -4.96, "lower_mark_eV": -6.1, "upper_mark_eV": -1.3}, "Tl 6p": {"electrons_per_atom": 1.0, "centre_eV": null, "lower_mark_eV": null, "upper_mark_eV": -1.6}, "Sc 3d": {"electrons_per_atom": 1.6, "centre_eV": -2.16, "lower_mark_eV": null, "upper_mark_eV": -1.1}, "Pu 6d": {"electrons_per_atom": 2.1, "centre_eV": null, "lower_mark_eV": null, "upper_mark_eV": -1.3}, "Pu 5f": {"electrons_per_atom": 5.4, "centre_eV": -0.89, "lower_mark_eV": -1.9, "upper_mark_eV": -0.4}, "Te 5s": {"electrons_per_atom": 1.7, "centre_eV": -10.77, "lower_mark_eV": -11.5, "upper_mark_eV": -9.2}, "Te 5p": {"electrons_per_atom": 4.4, "centre_eV": -2.27, "lower_mark_eV": -4.1, "upper_mark_eV": -1.0}}, "shares_within_0.3_eV_of_the_valence_band_top_percent": {"Te 5p": 45, "Pu 5f": 40, "Tl 6s": 7, "Sc 3d": 3, "Pu 6d": 2, "Tl 6p": 1, "Te 5s": 1, "the rest": 1}, "shares_within_0.3_eV_of_the_conduction_band_bottom_percent": {"Pu 5f": 86, "Te 5p": 7, "Sc 3d": 2, "Pu 6d": 2, "Tl 6p": 2, "the rest": 1}, "shares_of_the_highest_filled_state_percent": {"Pu 5f": 48, "Te 5p": 36, "Tl 6s": 14, "Te 5s": 1, "Tl 6p": 1}, "shares_of_the_lowest_empty_state_percent": {"Pu 5f": 92, "Tl 6p": 3, "Te 5p": 2, "Pu 6d": 2, "Sc 3d": 1, "the rest": 1}}, "ground_state": {"method": "r²SCAN+rVV10", "program": "our DFT code", "energy_above_hull_meV_per_atom": 4, "magnetic_order": "antiferromagnetic"}, "notes_on_the_results": {"notes": ["Part of Tl 6p lies far down, among the s bands, which pull its lower mark down to −10.8 eV, and can pull its centre too, which comes out at −4.03 eV, so neither is given as a value.", "Part of Pu 6d lies far down, among the s bands, which pull its lower mark down to −10.8 eV, and can pull its centre too, which comes out at −3.78 eV, so neither is given as a value.", "Part of Sc 3d lies far down, among the s bands, which pull its lower mark down to −6.2 eV, so that isn't given as a value.", "The remaining notes are on the crystal's structure and ground state.", "The ground state's moments on plutonium are the spins alone, without the orbital moments that spin–orbit coupling brings. The real moments on plutonium, and their order, may be quite different, or they may vanish.", "In r²SCAN+rVV10, a gap as narrow as this crystal's is often half the real one, or less."]}, "run_times": {"this_property": ["Our DFT code, r²SCAN+rVV10 single point with density of states (24 atoms, 36 k-points, 288-point k-mesh for the density of states, spin-polarised): 6.0 min on 16 vCPUs (AMD EPYC)."]}}